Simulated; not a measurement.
{"formula": "SrMg2In3", "space_group": "Cmcm", "property": "Bader charges", "method": {"name": "r²SCAN, with Bader's analysis of the density", "program": "our DFT code", "known_error": "In our tests on over 100 crystals, our DFT code's and VASP's mean charges of an element differed by 0.01 e in the median, and by about 0.3 e at most, in perchlorates, where our DFT code's match a calculation with all the electrons."}, "notes": ["Sites are numbered by element in the order of the structure's list, and are given only where an element's atoms differ by 0.05 e or more.", "A Bader charge is not an oxidation state: in a salt it's usually smaller, and in an alloy it also counts how the atoms share the space.", "Our own script averages the atoms' charges, and gives any maximum of the density on a bond between two like atoms of a non-metal or metalloid to those atoms.", "Electrons between the atoms, as in an electride, count as an atom's unless the density has a maximum there."], "caution": "The crystal's structure or ground state is in some doubt; see the notes after the results.", "values": {"mean_charges_e": {"Sr": 1.36, "Mg": 1.39, "In": -1.38}, "charges_of_unlike_sites_e": {"In1": -1.23, "In2": -1.46}, "mean_basin_volumes_Å3": {"Sr": 22.7, "Mg": 9.2, "In": 41.7}}, "structure": {"cell": {"a": 11.14, "b": 9.032, "c": 6.602}, "sites": [["Sr", "4c", 0, 0.1613, 0.25], ["Mg", "8e", 0.2805, 0, 0], ["In", "4c", 0, 0.5308, 0.25], ["In", "8g", 0.1413, 0.8008, 0.25]], "relaxed_in": "r²SCAN", "starting_structure": "a calculated one from the Alexandria database"}, "ground_state": {"method": "r²SCAN", "program": "our DFT code", "energy_above_hull_meV_per_atom": 82, "magnetic_order": "none"}, "notes_on_the_results": {"notes": ["The remaining notes are on the crystal's structure and ground state.", "The crystal's relaxation moved far from the starting structure."]}, "run_times": {"this_property": ["Our DFT code, r²SCAN single point with Bader charges (12 atoms, 288 k-points): 20 s on 16 vCPUs (Intel Xeon)."]}}